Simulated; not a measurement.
{"material": "MgY on AlGaN₂(0001)", "family": "contacts to nitride semiconductors", "design": {"semiconductor": "AlGaN2", "face": "(0001)", "contact": "MgY"}, "name": "MgY on AlGaN₂(0001)", "semiconductor": "AlGaN2", "semiconductor_face": "(0001)", "contact": "MgY", "contact_structure": "relaxed from COD 1539461", "contact_space_group": "Pm-3m", "spin": "none, so any magnetic order is left out", "terminating_element": null, "segregated_element": null, "method": "Periodic cells of alternating semiconductor and contact, each with two interfaces and its own orientation of the contact, which takes the strain. The learned potential PET-MAD chose each cell's endings and arrangement. Our DFT code then relaxed all but the semiconductor's middle in r²SCAN (PAW, 480 eV). A barrier joins r²SCAN's Fermi level to the bulk's HSE06 band edges through the electrostatic potential in that middle, with spin–orbit coupling in the valence edge. It is the named face's, and the interface energy is the mean of that face's and the opposite one's. The interface energy is against the bulk semiconductor and the strained contact, whose strain energy is the learned potential's, at the chemical potentials given, which are in the middle of any range that is left free, and against the pure element for any added atoms. That with no reservoir has each cell at the potentials that favour it least, of those that the two crystals allow with the difference between the two mixed elements held as given. A relaxation has settled once its forces are under 0.12 eV/Å and the next step promises under 0.03 eV, or once they are under 0.35 eV/Å and two steps have gained under 0.03 eV.", "check_against_measurements": {"summary": "This method failed its comparison with measurements on such contacts. Against published electron barriers of 13 contacts on GaN and AlN, it was 1.16 eV off (root mean square), though studies of n-type and p-type layers differ by more than that among themselves. Within one study, the difference between two contacts was 1.00 eV off, which is worse than the 0.42 eV of predicting none. AlGaN₂, BN, most compounds and interface energies are unchecked. That comparison came before the search was made to favour stoichiometric faces, and a rerun of most of its cases was still worse than predicting none. The calculated gaps of GaN and AlN are 3.15 and 5.61 eV, against a measured 3.43 (Liu et al., MRS Proceedings) and 6.02 (Physical Review B 82, 075208, 2010). So these values are this method's, and aren't known to be a real contact's.", "properties": {}}, "notes": ["across this face the ordered alloy is a stack of pure planes, and each face is tried with only three of its four endings, so which parent compound's layer the contact meets, and a surplus of up to a plane, needn't be a preference", "on this polar face the barrier is rough, as the potential's slope in the semiconductor's middle is followed in a straight line to the face", "every interface is clean and at 0 K; the search lets the outer 3 to 4 Å of each crystal mix, which for a reactive metal can take up most or all of the contact, as that may be only 11 Å thick", "the search is short and can miss the lowest arrangement, and the barriers have no image lowering or band bending", "the k-mesh is shifted to leave out the zone's centre, so states at a band's very edge aren't sampled; a negative barrier means that the Fermi level lies in the band, and its size is rough", "VASP supplied the band edges' small steps from the k-mesh to the true extrema, and the spin–orbit shift", "the two mixed elements' chemical potentials differ as the energies of formation of AlN and GaN do, or as nearly as the contact allows", "in choosing the cells, any more or less N than a stoichiometric face has was priced at whichever end of the semiconductor's range of chemical potentials favours it least", "AlGaN₂ is an ordered crystal, which stands for the alloy with equal parts", "the search could add or remove outer atoms, so the element that meets the contact needn't be the one that usually ends this face"], "caution": "Some of these results are doubtful; see the notes after them.", "electron_barrier_eV": 0.97, "hole_barrier_eV": 3.21, "hse06_band_gap_eV": 4.18, "interface_energy_J_per_m2": -0.45, "interface_energy_with_no_reservoir_J_per_m2": 0.14, "values_are": "means over the cells", "cells_without_a_result": 0, "barrier_standard_error_eV": 0.2, "barrier_standard_error_is": "from these cells' scatter", "chemical_potentials_against_the_elements_eV": {"Al": -2.6, "Ga": -0.65, "N": -0.65, "Mg": -0.13, "Y": -0.13}, "cells": [{"contact_face": "(100)", "contact_strains_percent": [0.9, -2.9], "area_angstrom2": 42.8, "formula": "Al20Ga19Mg9N43Y13", "electron_barrier_eV": 0.77, "hole_barrier_eV": 3.41, "interface_energy_J_per_m2": -0.37, "rough_electron_barrier_at_the_opposite_face_eV": 0.99, "k_mesh": [6, 4, 1], "largest_force_eV_per_angstrom": 0.048, "relaxation_settled": true, "thickest_mixed_layer_angstrom": 0.7, "contact_atoms": 22, "contact_atoms_over_3.6_angstrom_from_the_semiconductors": 12, "structure_from_the_learned_potential": {"lattice_angstrom": [[0.0, 5.448, 0.0], [-7.864, -2.724, 0.0], [0.552, 1.172, 34.654]], "species": ["Mg", "Mg", "Mg", "Y", "Y", "Y", "N", "N", "N", "N", "N", "Ga", "Y", "Ga", "Ga", "Ga", "N", "N", "N", "N", "N", "Al", "Al", "Al", "Al", "Al", "N", "N", "N", "N", "N", "Ga", "Ga", "Ga", "Ga", "Ga", "N", "N", "N", "N", "N", "Al", "Al", "Al", "Al", "Al", "N", "N", "N", "N", "N", "Ga", "Ga", "Ga", "Ga", "Ga", "N", "N", "N", "N", "N", "Al", "Al", "Al", "Al", "Al", "N", "N", "N", "N", "N", "Ga", "Ga", "Ga", "Ga", "Ga", "Al", "Al", "N", "N", "N", "N", "N", "Al", "Al", "Al", "N", "N", "Y", "Y", "N", "Y", "Mg", "Mg", "Mg", "Y", "Y", "Y", "Mg", "Mg", "Mg", "Y", "Y", "Y"], "cartesian_positions_angstrom": [[-6.257, 1.073, -14.668], [-1.022, 1.211, -14.61], [-3.619, 3.964, -14.582], [-3.665, 1.262, -12.574], [-6.39, -1.688, -12.524], [-0.848, 3.886, -12.424], [-6.507, -0.052, -10.909], [-4.755, 2.479, -10.89], [-2.917, 0.153, -10.758], [-7.831, 2.696, -10.735], [-1.627, 2.846, -10.549], [-6.324, 1.7, -10.024], [-4.655, -0.935, -9.974], [-0.098, 1.795, -9.949], [-3.106, 1.863, -9.85], [-1.538, 4.653, -9.804], [-6.282, 1.793, -8.023], [0.001, 1.81, -7.986], [-3.16, 1.822, -7.924], [-1.575, 4.566, -7.898], [-4.712, -0.914, -7.782], [-7.839, 2.728, -7.343], [-1.563, 2.727, -7.33], [-6.296, -0.003, -7.31], [-4.737, 2.712, -7.288], [-3.153, 0.006, -7.25], [-6.311, 0.008, -5.438], [-3.135, 0.008, -5.399], [-4.727, 2.706, -5.423], [0.012, 0.004, -5.466], [-1.573, 2.726, -5.458], [-7.869, -0.91, -4.754], [-4.727, -0.908, -4.76], [-6.298, 1.813, -4.741], [-1.559, 4.541, -4.753], [-3.142, 1.825, -4.74], [-7.864, -0.908, -2.798], [-4.718, -0.908, -2.798], [-6.291, 1.816, -2.798], [-1.573, 4.54, -2.798], [-3.145, 1.816, -2.798], [-6.291, 0.0, -2.226], [-3.145, 0.0, -2.226], [-4.718, 2.724, -2.226], [0.0, 0.0, -2.226], [-1.573, 2.724, -2.226], [-6.291, 0.0, -0.334], [-3.145, 0.0, -0.334], [-4.718, 2.724, -0.334], [0.0, 0.0, -0.334], [-1.573, 2.724, -0.334], [-7.864, -0.908, 0.334], [-4.718, -0.908, 0.334], [-6.291, 1.816, 0.334], [-1.573, 4.54, 0.334], [-3.145, 1.816, 0.334], [-7.864, -0.908, 2.3], [-4.718, -0.908, 2.3], [-6.291, 1.816, 2.3], [-1.573, 4.54, 2.3], [-3.145, 1.816, 2.3], [-6.291, 0.0, 2.872], [-3.145, 0.0, 2.872], [-4.718, 2.724, 2.872], [0.0, 0.0, 2.872], [-1.573, 2.724, 2.872], [-6.257, -0.022, 4.75], [-3.173, 0.034, 4.808], [-4.657, 2.733, 4.777], [-0.017, -0.014, 4.917], [-1.63, 2.722, 4.775], [-7.88, -0.809, 5.304], [-4.702, -0.931, 5.462], [-6.186, 1.788, 5.306], [-1.684, 4.501, 5.401], [-3.15, 1.811, 5.563], [-6.306, 0.013, 7.806], [0.017, 5.455, 7.131], [-6.282, 1.807, 7.278], [-7.853, -0.896, 7.27], [-4.698, -0.934, 7.446], [-1.546, 4.54, 7.484], [-3.144, 1.83, 7.605], [-4.852, 2.705, 8.13], [-1.45, 2.689, 8.086], [-3.148, -0.034, 8.14], [-5.215, 2.724, 9.982], [-1.046, 2.72, 9.924], [-5.353, -0.55, 10.487], [-0.808, 4.88, 10.248], [-3.074, -0.116, 10.044], [-3.111, 2.17, 10.613], [-5.818, 2.318, 12.214], [-0.418, 2.351, 12.223], [-3.026, -0.414, 12.51], [-5.72, -0.398, 14.291], [-3.094, 2.34, 14.368], [-0.435, 5.085, 14.291], [-5.725, 2.297, 16.275], [-3.075, -0.364, 16.229], [-0.445, 2.371, 16.262], [-5.69, -0.433, 18.137], [-3.081, 2.37, 18.117], [-0.48, 5.093, 18.14]]}, "structure_relaxed_in_r2scan": {"lattice_angstrom": [[0.0, 5.448, 0.0], [-7.864, -2.724, 0.0], [0.879, 0.966, 34.598]], "species": ["Mg", "Mg", "Mg", "Y", "Y", "Y", "N", "N", "N", "N", "N", "Ga", "Y", "Ga", "Ga", "Ga", "N", "N", "N", "N", "N", "Al", "Al", "Al", "Al", "Al", "N", "N", "N", "N", "N", "Ga", "Ga", "Ga", "Ga", "Ga", "N", "N", "N", "N", "N", "Al", "Al", "Al", "Al", "Al", "N", "N", "N", "N", "N", "Ga", "Ga", "Ga", "Ga", "Ga", "N", "N", "N", "N", "N", "Al", "Al", "Al", "Al", "Al", "N", "N", "N", "N", "N", "Ga", "Ga", "Ga", "Ga", "Ga", "Al", "Al", "N", "N", "N", "N", "N", "Al", "Al", "Al", "N", "N", "Y", "Y", "N", "Y", "Mg", "Mg", "Mg", "Y", "Y", "Y", "Mg", "Mg", "Mg", "Y", "Y", "Y"], "cartesian_positions_angstrom": [[-6.651, 1.297, -14.666], [-1.36, 1.441, -14.643], [-4.023, 4.066, -14.554], [-3.95, 1.339, -12.606], [-6.699, -1.47, -12.568], [-1.408, 4.226, -12.438], [-6.469, -0.064, -10.79], [-4.72, 2.38, -10.731], [-2.813, 0.147, -10.838], [-7.837, 2.743, -10.68], [-1.616, 2.899, -10.487], [-6.346, 1.705, -10.016], [-4.576, -0.974, -10.107], [-0.101, 1.835, -9.921], [-3.054, 1.816, -9.871], [-1.486, 4.672, -9.739], [-6.299, 1.798, -7.967], [-0.005, 1.814, -7.929], [-3.144, 1.805, -7.904], [-1.57, 4.574, -7.835], [-4.706, -0.914, -7.834], [-7.831, 2.735, -7.318], [-1.567, 2.723, -7.325], [-6.287, -0.004, -7.34], [-4.734, 2.713, -7.332], [-3.164, 0.005, -7.265], [-6.299, 0.002, -5.433], [-3.141, 0.004, -5.39], [-4.72, 2.71, -5.43], [0.014, 0.004, -5.426], [-1.573, 2.725, -5.431], [-7.863, -0.905, -4.761], [-4.726, -0.914, -4.771], [-6.288, 1.809, -4.757], [-1.562, 4.542, -4.76], [-3.145, 1.822, -4.753], [-7.864, -0.908, -2.798], [-4.718, -0.908, -2.798], [-6.291, 1.816, -2.798], [-1.573, 4.54, -2.798], [-3.145, 1.816, -2.798], [-6.291, 0.0, -2.226], [-3.145, 0.0, -2.226], [-4.718, 2.724, -2.226], [0.0, 0.0, -2.226], [-1.573, 2.724, -2.226], [-6.291, 0.0, -0.334], [-3.145, 0.0, -0.334], [-4.718, 2.724, -0.334], [0.0, 0.0, -0.334], [-1.573, 2.724, -0.334], [-7.864, -0.908, 0.334], [-4.718, -0.908, 0.334], [-6.291, 1.816, 0.334], [-1.573, 4.54, 0.334], [-3.145, 1.816, 0.334], [-7.864, -0.908, 2.3], [-4.718, -0.908, 2.3], [-6.291, 1.816, 2.3], [-1.573, 4.54, 2.3], [-3.145, 1.816, 2.3], [-6.291, 0.0, 2.872], [-3.145, 0.0, 2.872], [-4.718, 2.724, 2.872], [0.0, 0.0, 2.872], [-1.573, 2.724, 2.872], [-6.273, -0.016, 4.753], [-3.146, 0.026, 4.798], [-4.681, 2.728, 4.77], [-0.019, -0.018, 4.749], [-1.61, 2.727, 4.769], [-7.886, -0.903, 5.339], [-4.693, -0.918, 5.455], [-6.271, 1.824, 5.34], [-1.597, 4.53, 5.456], [-3.145, 1.821, 5.552], [-6.333, 0.014, 7.762], [0.042, 5.464, 7.784], [-6.284, 1.812, 7.267], [-7.871, -0.913, 7.264], [-4.717, -0.924, 7.444], [-1.573, 4.524, 7.44], [-3.145, 1.828, 7.606], [-4.84, 2.699, 8.112], [-1.449, 2.701, 8.11], [-3.143, -0.045, 8.144], [-5.207, 2.694, 9.966], [-1.082, 2.697, 9.965], [-5.397, -0.604, 10.463], [-0.886, 4.85, 10.467], [-3.147, -0.133, 10.052], [-3.141, 2.109, 10.614], [-5.822, 2.285, 12.179], [-0.467, 2.294, 12.19], [-3.135, -0.416, 12.499], [-5.786, -0.389, 14.224], [-3.144, 2.291, 14.337], [-0.482, 5.076, 14.218], [-5.787, 2.31, 16.198], [-3.124, -0.432, 16.148], [-0.495, 2.378, 16.19], [-5.718, -0.432, 18.025], [-3.138, 2.309, 18.056], [-0.547, 5.102, 18.078]]}}, {"contact_face": "(111)", "contact_strains_percent": [0.9, 0.9], "area_angstrom2": 25.7, "formula": "Al12Ga12Mg5N27Y5", "electron_barrier_eV": 1.18, "hole_barrier_eV": 3.01, "interface_energy_J_per_m2": -0.54, "rough_electron_barrier_at_the_opposite_face_eV": 1.26, "k_mesh": [6, 6, 1], "largest_force_eV_per_angstrom": 0.05, "relaxation_settled": true, "thickest_mixed_layer_angstrom": 1.7, "contact_atoms": 10, "contact_atoms_over_3.6_angstrom_from_the_semiconductors": 1, "structure_from_the_learned_potential": {"lattice_angstrom": [[0.0, 5.448, 0.0], [-4.718, -2.724, 0.0], [1.351, 1.259, 31.554]], "species": ["N", "Mg", "N", "N", "N", "Ga", "Ga", "Ga", "N", "N", "N", "Al", "Al", "Al", "N", "N", "N", "Ga", "Ga", "Ga", "N", "N", "N", "Al", "Al", "Al", "N", "N", "N", "Ga", "Ga", "Ga", "N", "N", "N", "Al", "Al", "Al", "N", "N", "N", "Ga", "Ga", "Ga", "Al", "Al", "N", "N", "N", "Al", "N", "Y", "Mg", "N", "Y", "Mg", "Y", "Mg", "Y", "Mg", "Y"], "cartesian_positions_angstrom": [[-1.902, -1.043, -13.363], [-3.125, -1.734, -11.91], [-4.651, 2.697, -10.629], [-1.577, 2.787, -10.62], [-3.209, -0.038, -10.582], [-0.062, 1.803, -9.838], [-3.102, 1.772, -9.85], [-1.564, -0.842, -9.834], [-0.013, 1.808, -7.905], [-3.136, 1.811, -7.913], [-1.567, -0.898, -7.905], [-3.15, -0.002, -7.311], [-1.574, 2.726, -7.306], [-4.712, 2.722, -7.304], [-3.148, -0.0, -5.438], [0.001, -0.0, -5.433], [-1.575, 2.726, -5.434], [-4.719, -0.907, -4.751], [-1.574, 4.542, -4.751], [-3.146, 1.816, -4.75], [-4.718, -0.908, -2.798], [-1.573, 4.54, -2.798], [-3.145, 1.816, -2.798], [-3.145, 0.0, -2.226], [0.0, 0.0, -2.226], [-1.573, 2.724, -2.226], [-3.145, 0.0, -0.334], [0.0, 0.0, -0.334], [-1.573, 2.724, -0.334], [-4.718, -0.908, 0.334], [-1.573, 4.54, 0.334], [-3.145, 1.816, 0.334], [-4.718, -0.908, 2.3], [-1.573, 4.54, 2.3], [-3.145, 1.816, 2.3], [-3.145, 0.0, 2.872], [0.0, 0.0, 2.872], [-1.573, 2.724, 2.872], [-3.135, -0.004, 4.794], [-0.014, -0.013, 4.774], [-1.572, 2.743, 4.781], [-4.726, -0.92, 5.383], [-1.566, 4.542, 5.466], [-3.146, 1.83, 5.39], [-3.231, 0.056, 7.873], [-1.551, 2.649, 7.977], [-3.137, 1.845, 7.35], [-4.726, -0.939, 7.332], [-1.571, -0.905, 7.564], [-4.622, 2.757, 8.073], [0.197, 5.52, 9.942], [-1.83, -0.757, 10.274], [-0.193, 1.987, 10.603], [-3.362, -0.341, 11.999], [-3.419, 2.006, 11.712], [-1.688, -0.572, 13.309], [0.043, 2.173, 13.859], [-3.054, 2.157, 15.238], [-1.532, -0.58, 16.502], [0.007, 2.034, 17.475], [-3.459, 2.235, 19.159]]}, "structure_relaxed_in_r2scan": {"lattice_angstrom": [[0.0, 5.448, 0.0], [-4.718, -2.724, 0.0], [1.289, 1.255, 31.591]], "species": ["N", "Mg", "N", "N", "N", "Ga", "Ga", "Ga", "N", "N", "N", "Al", "Al", "Al", "N", "N", "N", "Ga", "Ga", "Ga", "N", "N", "N", "Al", "Al", "Al", "N", "N", "N", "Ga", "Ga", "Ga", "N", "N", "N", "Al", "Al", "Al", "N", "N", "N", "Ga", "Ga", "Ga", "Al", "Al", "N", "N", "N", "Al", "N", "Y", "Mg", "N", "Y", "Mg", "Y", "Mg", "Y", "Mg", "Y"], "cartesian_positions_angstrom": [[-1.869, -1.015, -13.337], [-3.115, -1.731, -11.903], [-4.649, 2.702, -10.58], [-1.582, 2.79, -10.581], [-3.201, -0.034, -10.554], [-0.063, 1.812, -9.851], [-3.104, 1.775, -9.85], [-1.55, -0.846, -9.848], [-0.013, 1.812, -7.888], [-3.138, 1.81, -7.886], [-1.568, -0.898, -7.886], [-3.149, -0.003, -7.32], [-1.575, 2.728, -7.315], [-4.713, 2.724, -7.315], [-3.148, -0.002, -5.424], [0.002, -0.001, -5.421], [-1.573, 2.727, -5.421], [-4.719, -0.908, -4.76], [-1.573, 4.542, -4.76], [-3.145, 1.815, -4.76], [-4.718, -0.908, -2.798], [-1.573, 4.54, -2.798], [-3.145, 1.816, -2.798], [-3.145, 0.0, -2.226], [0.0, 0.0, -2.226], [-1.573, 2.724, -2.226], [-3.145, 0.0, -0.334], [0.0, 0.0, -0.334], [-1.573, 2.724, -0.334], [-4.718, -0.908, 0.334], [-1.573, 4.54, 0.334], [-3.145, 1.816, 0.334], [-4.718, -0.908, 2.3], [-1.573, 4.54, 2.3], [-3.145, 1.816, 2.3], [-3.145, 0.0, 2.872], [0.0, 0.0, 2.872], [-1.573, 2.724, 2.872], [-3.131, -0.008, 4.772], [-0.015, -0.012, 4.763], [-1.57, 2.74, 4.765], [-4.719, -0.916, 5.402], [-1.57, 4.538, 5.48], [-3.144, 1.822, 5.402], [-3.209, 0.065, 7.948], [-1.549, 2.652, 7.985], [-3.129, 1.838, 7.334], [-4.71, -0.92, 7.336], [-1.563, -0.909, 7.527], [-4.623, 2.756, 8.038], [0.227, 5.54, 9.884], [-1.778, -0.781, 10.329], [-0.132, 1.977, 10.56], [-3.358, -0.308, 11.998], [-3.37, 1.978, 11.633], [-1.67, -0.439, 13.349], [0.066, 2.219, 13.808], [-3.067, 2.182, 15.241], [-1.578, -0.519, 16.562], [-0.038, 2.07, 17.496], [-3.478, 2.26, 19.089]]}}], "notes_on_the_results": {"notes": ["in cells 1 and 2 the two interfaces together hold much more N than the semiconductor's formula gives, as the search could add and remove atoms; a real contact with less N to draw on could have another barrier", "in 1 of its 2 cells the two crystals have mixed, so the interface isn't abrupt: the barrier there is that of the mixed layer found, and not of the contact's own crystal and face, and the interface energy includes the heat of that reaction, as far as this thin cell and short search let it go", "the search could add or remove atoms at the chemical potentials given, as if from a reservoir, and the interface energy includes what that gained; had the two crystals been their only source, with pure elements left over or the alloy's proportions shifted, the same cells would give 0.14 J/m², or less if those elements reacted in turn"]}, "run_times": ["structure search with the learned potential PET-MAD, 2 runs (61 to 104 atoms): 404 to 651 s each on 16 vCPUs (AMD EPYC).", "r²SCAN relaxation in our DFT code, 2 runs (61 to 104 atoms): 116 to 231 s each on 16 vCPUs (AMD EPYC, Intel Xeon).", "r²SCAN single point in our DFT code (104 atoms): 227 s on 16 vCPUs (AMD EPYC).", "r²SCAN single point in our DFT code (61 atoms): 41 s on 16 vCPUs (Intel Xeon)."]}